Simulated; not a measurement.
{"formula": "Rb4PuO5", "space_group": "I4", "property": "relaxed structure and formation energy", "method": {"name": "r²SCAN", "program": "dft", "known_error": "On compounds of Pa to Cm in our tests, with or without rVV10, it missed over 50 measured formation enthalpies by 0.07 to 0.08 eV per atom and 147 volumes by 2.2% on average."}, "notes": ["A learned potential took the relaxation's first steps, and DFT finished it. No distortion of lower symmetry was looked for, except any that an order of spins or orbitals brings, so the crystal may be unstable against one.", "The values with spin–orbit coupling rest on a further run, with no atom moved and the spins started along c. All the others leave it out. With Pa to Cm we haven't tested the coupling's effect on the formation energy against measurement, and it can differ much between functionals and between programs.", "The hull is built from a list of measured and predicted phases of these elements, in the same method. Most of those were relaxed by a learned potential and then loosely by DFT, which in a few left the potential's cell as it was.", "In our tests the cohesive energies of Th to Cm missed by up to 1 eV per atom.", "The density takes Pu's mass number as 244.", "A label such as O1 counts that element's sites, in the structure's order.", "The formation energy is relative to bcc Rb, distorted δ-Pu (not its usual form, antiferromagnetic in r²SCAN, unlike the real metal) and O₂ molecules.", "A partly filled 5f shell has several states in r²SCAN, and a calculation can end in one that is up to 0.1 eV per atom above the lowest, with another gap and another ranking of the magnetic orders.", "The moments on plutonium are the spins alone, without the orbital moment, which opposes the spin and is usually as large or larger. The real moments on plutonium, and their order, may be quite different, or they may vanish.", "Plutonium has no stable isotope, so this crystal is radioactive.", "Its gap is called direct or indirect in the zone of the magnetic cell, which is twice as large as the crystal's primitive cell and folds its bands. r²SCAN puts the filled 5f levels of plutonium too high and the empty ones too low, so the real gap may be much wider than r²SCAN's, as it was by 1.5 to 2 eV in our tests of three dioxides.", "r²SCAN can choose the wrong magnetic order, or give one to a crystal that really has none."], "values": {"formation_energy_eV_per_atom": -2.117, "energy_above_hull_meV_per_atom": 20, "cohesive_energy_eV_per_atom": 4.16, "band_gap_eV": 1.29, "gap_is_direct": true, "least_direct_gap_eV": 1.29, "density_g_per_cm3": 5.29, "volume_Å3_per_atom": 20.9, "magnetic_order": "antiferromagnetic", "kind_of_order_is_decided_in_this_method": true, "net_moment_μB_per_formula_unit": 0.0, "formation_energy_with_spin_orbit_eV_per_atom": -2.167, "band_gap_with_spin_orbit_eV": 1.21, "dimensions_of_bonding": 3, "is_polar": true, "nearest_neighbours_Å": {"Pu–O": 2.0, "Rb–O": 2.74}, "neighbours": {"Rb": "6 O at 2.74 to 3.31 Å", "Pu": "5 O (4 at 2.00 and 1 at 2.06 Å) [PuO₅ square pyramid]", "O1": "1 Pu at 2.06 Å and 4 Rb at 2.74 Å", "O2": "1 Pu at 2.00 Å and 5 Rb at 2.84 to 3.31 Å"}, "shortest_distances_of_other_pairs_Å": {"Rb–Rb": 3.75, "Rb–Pu": 3.83}, "lowest_mixture_of_other_formulas": [{"formula": "Rb5PuO6", "space_group": "C2/m", "share_of_atoms": 0.8, "formation_energy_eV_per_atom": -2.052, "structure_is_from": "Alexandria"}, {"formula": "Rb2PuO3", "space_group": "C2/m", "share_of_atoms": 0.2, "formation_energy_eV_per_atom": -2.475, "structure_is_by_analogy": true}], "energy_above_that_mixture_meV_per_atom": 20}, "structure": {"cell": {"a": 8.498, "c": 5.788}, "sites": [["Rb", "8c", 0.0905, 0.2983, 0], ["Pu", "2a", 0, 0, 0.4776], ["O", "2a", 0, 0, 0.1209], ["O", "8c", 0.0749, 0.2225, 0.5039]], "relaxed_in": "r²SCAN", "before_relaxation": {"source": "a calculated one from the Alexandria database", "space_group": "I4", "cell": {"a": 8.748, "c": 5.742}, "sites": [["Rb", "8c", 0.1017, 0.2945, 0], ["Pu", "2a", 0, 0, 0.4765], ["O", "2a", 0, 0, 0.1141], ["O", "8c", 0.0701, 0.2195, 0.5004]]}}, "notes_on_the_results": {"notes": ["Another structure of this formula, one built by analogy with a form of Tl₄PuO₅, in space group I4/m, lies 17 meV per atom below the crystal. That structure has a formation energy of −2.134 eV per atom and 23.3 Å³ per atom, and is listed with 10 atoms in its primitive cell. On its own mesh of k-points, that structure's gap is 1.1 eV in r²SCAN (a full calculation may find another magnetic order, and a gap that differs by about 1 eV).", "The relaxed crystal is itself among the listed phases, one from Alexandria."]}, "run_times": {"relaxation_and_ground_state": ["The learned potential PET-OMat, first guess at the structure, which DFT may not use (10 atoms): 9 s on 4 vCPUs (AMD EPYC).", "r²SCAN single point, 7 runs: from 10 s (10 atoms, 48 k-points, light settings) to 66 s (20 atoms, 24 k-points, spin-polarised, light settings) on 4 vCPUs (Intel Xeon), summing to 4.1 min.", "r²SCAN single point, 7 runs (spin-polarised): from 8 s (10 atoms, 45 k-points) to 3.2 min (20 atoms, 128 k-points) on 16 vCPUs, summing to 6.7 min.", "r²SCAN relaxation (10 atoms, 96 k-points, spin-polarised, 7 steps): 1.7 min on 16 vCPUs (Intel Xeon).", "r²SCAN single point with band energies, 3 runs (20 atoms, spin-polarised): from 48 s (18 k-points, bands at 14 k-points) to 4.6 min (128 k-points, bands at 107 k-points) on 16 vCPUs (Intel Xeon), summing to 9.6 min.", "r²SCAN+SOC single point with band energies (20 atoms, 18 k-points, bands at 14 k-points): 4.5 min on 16 vCPUs (Intel Xeon).", "Together these used 6.3 vCPU-hours."]}}